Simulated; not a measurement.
{"formula": "Ca2NiAu", "space_group": "Amm2", "property": "Mössbauer parameters", "of": {"nucleus": "197Au"}, "method": {"name": "r²SCAN", "program": "dft", "known_error": "Those of linear gold(I) were 11 to 38% too small, and those of square-planar gold(III) up to 1.9 mm/s off, most of all where the measured one is near zero."}, "notes": ["Spin–orbit coupling is left out, which can move the gradients at and beside Au. In our tests it moved some heavy elements' by next to nothing, and Bi's in Bi₂Se₃ by over half.", "The line was fitted to shifts from −1.47 to +2.45 mm/s, so one outside that range may be further off."], "structure": {"cell": {"a": 4.262, "b": 4.127, "c": 10.695}, "sites": [["Ca", "2a", 0, 0, 0], ["Ca", "2b", 0.5, 0, 0.2863], ["Ni", "2a", 0, 0, 0.7074], ["Au", "2b", 0.5, 0, 0.5771]], "relaxed_in": "r²SCAN", "starting_structure": "a calculated one from the Alexandria database"}, "values": {"sites": {"Au": {"isomer_shift_mm_per_s": null, "quadrupole_splitting_mm_per_s": 1.95, "Vzz_1e21_V_per_m2": 17.0, "asymmetry": 0.7, "Vzz_axis": "along b"}}}, "ground_state": {"method": "r²SCAN", "program": "dft", "energy_above_hull_meV_per_atom": 74, "magnetic_order": "none"}, "notes_on_the_results": {"notes": ["The parameters are for atoms at rest. Velocities are for the γ ray of 77.3 keV. The splitting has the sign of eQVzz, for the ground level's tabulated quadrupole moment Q of +547 mb (Stone, IAEA, INDC(NDS)-0833, 2021).", "At Au the isomer shift comes out as +7.16 mm/s.", "By Löwdin's projections in the DFT code, Au's d orbitals hold 9.68 electrons, and dxy + dx²−y² − (dxz + dyz)/2 − dz² is −0.02, with z along the axis of Vzz. These counts move charge from anions to cations, so they compare only between sites with like neighbours, and to about 0.03 electron. A positive imbalance makes Vzz more positive, but uneven p orbitals, which aren't counted, often outweigh it.", "The isomer shift is against a source in Pt, from the density at the nucleus by a straight line that is fitted to the measured shifts of 12 sites. It misses those by nearly a fifth of their range, so the shift isn't given as a value."]}, "run_times": {"this_property": ["r²SCAN single point with electric field gradients (4 atoms, 11,172 k-points): 2.9 min on 4 vCPUs (Intel Xeon).", "r²SCAN single point with electric field gradients on a coarser k-mesh as a check (4 atoms, 4,200 k-points): 1.7 min on 4 vCPUs (Intel Xeon).", "r²SCAN single point (4 atoms, 2,304 k-points): 57 s on 4 vCPUs (AMD EPYC).", "Together these used 22 vCPU-minutes."]}}